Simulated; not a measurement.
{"film": "amorphous InGaZnO₄ of low density (5.24 g/cm³)", "defect": "an oxygen vacancy", "method": "Plane-wave PAW DFT in VASP 6.6.1, with the potentials In_d, Ga_d_GW, Zn, O and H, at 450 eV, in a periodic amorphous cell of about 72 metal atoms, made self-consistent at the one k-point (¼, ¼, ¼). Each run begins with a rough one in PBEsol, which in a charged cell gives a BRMIX warning, as it starts from neutral atoms. Every run is a single point at a structure that r²SCAN relaxed in our DFT code, in a cell that a learned potential had quenched. A defect's structure is a minimum from a search about one site. It needn't be the lowest there, nor its charge the stable one. The cell has one defect for about 100 O, and a uniform background cancels any charge. Its O are matched to the perfect film's by the least movement, which also names any vacant site, and a distance from the defect is from the nearest of that site and its H. The O K edge is the absorption of X-rays by one O's 1s electron, in the dipole approximation, as the mean of three polarisations. The cell is made self-consistent, without spin, with a whole 1s electron or half of one taken from that O and from the cell, in the meta-GGA r²SCAN or LAK. With that density held, the empty levels are found at four special k-points. A line's energy is its level, plus the cost in total energy of the whole hole in the same functional, plus one constant for each method, which puts crystalline ZnO's highest peak at 537.6 eV, the median of seven published spectra, which span 1.1 eV. Lines are Gaussians, 1 eV wide at half height, and there are no vibrations or excitations of a second electron. Everything is for 528 to 548 eV. The edge is where the cross-section first reaches 0.25 Mb, the mean energy is weighted by it, and a peak is a maximum that stands out by 3% of the highest. An initial-state shift is the depth of r²SCAN's 1s level with no hole, less the mean in the perfect cell. For that, the levels of the half of the atoms that lie furthest from the defect are aligned with the perfect cell's. The O is the hydroxyl's, or at a vacancy the one within 4 Å whose level the vacancy changes most, up or down. It's compared with the O at the same site of the perfect film. A film's spectrum would be the mean over all its O. The initial-state shifts aren't corrected for the charged defect's periodic images or background. In, Ga and Zn count as bonded to O within 2.65, 2.35 and 2.5 Å, and to H within 2.45, 2.2 and 2.25, and H to O within 1.3.", "film's_making": "The film is modelled by 8 cubic, periodic and stoichiometric cells of 168 atoms, with no surface and no hydrogen of their own. A learned potential cooled each from a melt, at 10 K/ps from 1,900 to 700 K, in a swollen box that it then released, which left it less dense, with wider voids. r²SCAN relaxed the cells to zero pressure, though a cube keeps a shear stress of about 1 GPa, and aged them: it put a vacancy (neutral, and +2) or a proton at each O, or a hydride beside each metal atom, relaxed, undid that and relaxed again, and kept any form that was over 0.04 eV lower with no O–O or metal–metal bond. A wider search can still find lower ones. A sputtered or ALD film isn't made so, and its structure may differ.", "known_errors": "At three sites in r²SCAN with a whole hole, a 3×3×3 mesh in place of the four k-points changed the cross-section by 1% on average, and moved the edge and peaks by at most 0.1 eV, though a faint peak can come or go. No larger cell was tried, and no second code has repeated a spectrum.", "lab_check": "Six measured peaks of crystalline β-Ga₂O₃, In₂O₃ and Mg(OH)₂ were compared with our nearest ones. On the scale that we had fixed beforehand, from the highest peaks of ZnO and MgO, r²SCAN's with a whole hole were 1.0 eV off on average, or 30% of the peaks' spacing, which misses our bar of 15%. That matched different peaks of MgO, so after seeing the spectra we set the scale here on ZnO alone. On it the miss is 0.5 eV (15%) with a whole hole in either functional, which is no fresh test. Half a hole does as well on the oxides, but gives no separate first peak in the hydroxide. The heights weren't checked, and we found no measured spectrum of a film like these or of a defect.", "series": "O K edges: oxygen vacancies in amorphous InGaZnO₄ of low density (5.24 g/cm³)", "cell": {"name": "cell 7, site 102, from a later search", "atoms_with_no_defect": "In24 Ga24 Zn24 O96", "side_Å": 13.43, "film's_density_g/cm³": 5.24}, "charge": "+2", "metals_about_the_vacant_site_in_the_perfect_film": "InGaZn", "atoms_within_4_Å_of_the_defect_or_described_below,_by_their_numbers_in_this_cell,_xyz_in_Å": "the vacant site: 0.00 0.00 0.00; Zn 49: 1.24 0.91 -0.92; O 83: -0.59 1.45 -1.02; In 12: -2.16 0.74 0.13; O 115: -1.66 -0.70 1.64; Ga 40: -0.01 -1.26 2.19; O 101: 1.70 -0.68 1.99; O 80: 2.62 -0.50 -0.75; O 107: 2.05 2.35 0.21; O 93: -3.19 -0.49 -1.15; Ga 39: 3.05 -1.40 0.83; O 133: 0.13 -3.04 1.69; O 138: 2.55 1.51 -2.42; O 152: -3.12 1.98 1.37; In 1: -1.18 2.78 -2.57; Ga 29: 1.03 3.76 0.87", "about_this_form": ["The film doesn't go back once this defect is undone, so its changes include a lasting rearrangement."], "O": "atom 83", "is": "the most changed O within 4 Å", "neighbours_(and_how_many_O_each_metal_has)": "Zn at 1.92 Å (4 O), In at 2.07 Å (4 O), In at 2.12 Å (4 O)", "from_the_defect_Å": 1.87, "in_the_perfect_film": "In at 1.97 Å (4 O), Zn at 2.01 Å (4 O), In at 2.07 Å (5 O)", "moved_from_there_Å": 1.45, "initial-state_shift_in_r²SCAN_eV": 0.57, "of_which_the_change_from_the_perfect_film_eV": 1.2, "absorption_in_the_perfect_film": {"cross-section_in_Mb_at_every_0.5_eV_from_528_eV": {"r²SCAN, whole hole": "0.00 0.00 0.00 0.02 0.09 0.20 0.29 0.44 0.64 0.69 0.63 0.55 0.52 0.56 0.60 0.63 0.63 0.62 0.64 0.70 0.77 0.75 0.69 0.58 0.52 0.53 0.53 0.51 0.48 0.43 0.39 0.37 0.36 0.37 0.36 0.37 0.40 0.43 0.47 0.45 0.39", "r²SCAN, half a hole": "0.00 0.00 0.01 0.04 0.12 0.21 0.31 0.47 0.67 0.76 0.67 0.59 0.59 0.61 0.61 0.63 0.69 0.76 0.79 0.80 0.81 0.85 0.80 0.70 0.67 0.69 0.69 0.68 0.61 0.53 0.47 0.45 0.44 0.42 0.42 0.43 0.45 0.51 0.52 0.47 0.43", "LAK, whole hole": "0.00 0.00 0.00 0.03 0.12 0.22 0.31 0.49 0.66 0.67 0.59 0.49 0.49 0.55 0.63 0.65 0.61 0.60 0.64 0.70 0.72 0.67 0.60 0.52 0.50 0.52 0.51 0.49 0.47 0.43 0.39 0.36 0.36 0.36 0.34 0.37 0.40 0.44 0.45 0.40 0.37"}, "peaks_in_eV_(and_Mb)": {"r²SCAN, whole hole": "532.4 (0.70), 538.1 (0.77), 547.1 (0.47)", "r²SCAN, half a hole": "532.4 (0.76), 538.5 (0.85), 546.8 (0.52)", "LAK, whole hole": "532.3 (0.68), 535.4 (0.65), 537.8 (0.73), 546.8 (0.45)"}, "edge_eV": {"r²SCAN, whole hole": 530.78, "r²SCAN, half a hole": 530.72, "LAK, whole hole": 530.71}, "mean_energy_eV": {"r²SCAN, whole hole": 538.64, "r²SCAN, half a hole": 538.78, "LAK, whole hole": 538.55}}, "absorption_with_the_defect": {"cross-section_in_Mb_at_every_0.5_eV_from_528_eV": {"r²SCAN, whole hole": "0.00 0.00 0.00 0.00 0.00 0.02 0.07 0.20 0.60 1.00 1.12 1.01 0.92 0.83 0.76 0.78 0.79 0.72 0.66 0.53 0.43 0.38 0.36 0.36 0.38 0.37 0.34 0.34 0.36 0.37 0.39 0.40 0.39 0.40 0.42 0.45 0.47 0.45 0.44 0.42 0.38", "r²SCAN, half a hole": "0.00 0.00 0.00 0.00 0.00 0.03 0.10 0.26 0.54 0.83 0.94 0.98 1.06 1.05 1.02 1.05 1.02 0.97 0.87 0.72 0.61 0.51 0.45 0.46 0.47 0.44 0.43 0.42 0.41 0.43 0.45 0.45 0.44 0.45 0.48 0.52 0.51 0.50 0.48 0.43 0.39", "LAK, whole hole": "0.00 0.00 0.00 0.00 0.01 0.03 0.08 0.28 0.73 1.07 1.16 1.02 0.89 0.77 0.70 0.73 0.75 0.68 0.59 0.48 0.40 0.36 0.35 0.35 0.37 0.35 0.33 0.35 0.36 0.36 0.39 0.38 0.38 0.40 0.42 0.45 0.45 0.43 0.42 0.38 0.35"}, "peaks_in_eV_(and_Mb)": {"r²SCAN, whole hole": "532.9 (1.13), 535.8 (0.80), 545.9 (0.47)", "r²SCAN, half a hole": "534.2 (1.06), 545.7 (0.52)", "LAK, whole hole": "532.9 (1.16), 535.8 (0.76), 545.7 (0.46)"}, "edge_eV": {"r²SCAN, whole hole": 531.58, "r²SCAN, half a hole": 531.48, "LAK, whole hole": 531.45}, "mean_energy_eV": {"r²SCAN, whole hole": 538.3, "r²SCAN, half a hole": 538.4, "LAK, whole hole": 538.17}}, "change_from_the_perfect_film_eV": {"edge": {"r²SCAN, whole hole": 0.8, "r²SCAN, half a hole": 0.77, "LAK, whole hole": 0.74}, "mean energy": {"r²SCAN, whole hole": -0.34, "r²SCAN, half a hole": -0.38, "LAK, whole hole": -0.39}}, "run_times": ["r²SCAN ground state, with core levels and field gradients, in VASP, 2 runs (167 to 168 atoms): 525 to 739 s each on 16 vCPUs (AMD EPYC).", "r²SCAN single point with a core hole, and its absorption at that density, in VASP, 2 runs (167 to 168 atoms): 2,340 to 3,299 s each on 16 vCPUs (AMD EPYC).", "r²SCAN single point with half a core hole, and its absorption at that density, in VASP, 2 runs (167 to 168 atoms): 1,957 to 3,055 s each on 16 vCPUs (AMD EPYC, Intel Xeon).", "LAK single point with a core hole, and its absorption at that density, in VASP, 2 runs (167 to 168 atoms): 2,337 to 2,632 s each on 16 vCPUs (AMD EPYC, Intel Xeon).", "LAK ground state, with core levels and field gradients, in VASP, 2 runs (167 to 168 atoms): 810 to 1,174 s each on 16 vCPUs (AMD EPYC)."]}